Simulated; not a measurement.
{"formula": "LiPbP", "space_group": "R-3m", "property": "refractive index and optical absorption", "method": {"name": "r²SCAN+rVV10 by independent particles, moved to HSE06's gap, without excitons, local fields, phonons or spin–orbit coupling", "program": "dft", "known_error": "In our test on PbTe, whose gap spin–orbit coupling nearly closes, this method falsely made it a solar cell of 28% efficiency."}, "notes": ["Local fields would lower the index and the absorption most for light polarised perpendicular to its layers. In our tests on four layered semiconductors, that index less the one within the layers was 0.2 to 0.6 too high, so a large birefringence may be half the real one, and a small one many times too small or of the wrong sign. If p, d or f levels of Pb form a band edge, spin–orbit coupling mixes them, which can brighten a weak or forbidden transition, though not one that parity forbids, and can shrink the spread between polarisations.", "The remaining notes are on the crystal's structure and ground state.", "Without spin–orbit coupling, the gap in r²SCAN+rVV10 of a compound of Pb, Bi or Po can be far wider than the real one, as it is in PbTe and Bi₂Te₃."], "caution": "Some of these results are doubtful; see the notes after them.", "structure": {"cell": {"a": 4.13, "c": 27.668}, "sites": [["Li", "6c", 0, 0, 0.1962], ["Pb", "6c", 0, 0, 0.3847], ["P", "6c", 0, 0, 0.1034]], "relaxed_in": "r²SCAN+rVV10", "starting_structure": "a guess, made by putting other elements into another crystal's structure, and relaxing or resizing it with learned potentials"}, "values": {"refractive_index_at_long_wavelengths": 3.64, "electronic_permittivity": 13.3, "refractive_index_at_589_nm": 4.27, "refractive_index_at_589_nm_by_polarisation": {"across c": 4.59, "along c": 3.61}, "birefringence_at_long_wavelengths": 0.045, "birefringence_at_589_nm": 0.982, "abbe_number": null, "onset_of_direct_absorption_at_1_per_μm_eV": 0.98, "onset_above_band_gap_eV": 0.56, "onset_of_direct_absorption_at_10_per_μm_eV": 1.69, "direct_absorption_at_589_nm_per_μm": 14, "efficiency_of_an_ideal_solar_cell_0.5_μm_thick_by_direct_absorption_percent": 7.9}, "ground_state": {"method": "r²SCAN+rVV10", "program": "dft", "energy_above_hull_meV_per_atom": 0, "magnetic_order": "none"}, "notes_on_the_results": {"notes": ["Spin–orbit coupling takes much of HSE06's least direct gap, so this spectrum, which lacks it, may be far from the real one.", "Every transition is moved up by 0.14 eV, which makes the least direct gap 0.52 eV, as in HSE06. The band gap in HSE06 is 0.41 eV, and without phonons nothing is absorbed between the two.", "The transition across r²SCAN+rVV10's least direct gap, at Γ, is weak: its Kane energy 2|p|²/m is 0.53 eV, as a mean over polarisations (0.00 across c and 1.6 along c). The first transition at that point whose mean Kane energy is 1 eV or more lies 1.31 eV higher.", "Direct absorption that is under 1 per μm, but can still matter in a thick piece, begins at the least direct gap of 0.52 eV.", "Some polarisation reaches 1 per μm at 0.67 eV, and at 1.07 eV all of them do, a spread of 0.40 eV. By axis, it is first reached at 1.07 eV across c and 0.67 eV along c.", "Up to 8 eV, the mean ε₂, smoothed by 0.1 eV, has peaks of 26 at 3.7 eV and 4.7 at 6.8 eV.", "Light of 589 nm lies above the direct gap, so the index there is the real part of a complex one, which we haven't tested and which can change fast with the wavelength. The mean index rises by 0.3544 from 656 to 486 nm, for an Abbe number of 9.2, which doesn't count, since the crystal absorbs at or near those wavelengths.", "Sunlight (AM1.5G) offers 66.9 mA/cm² above the band gap of 0.41 eV, of which a film 500 nm thick on a mirror, with no reflection at its front, absorbs 52.9 by direct transitions. With only the radiative loss of a perfect absorber with that gap, a film's efficiency would be 7.9%.", "Spin–orbit coupling, which is left out, narrows the least direct gap by 0.21 eV, and may move the onsets by as much. A solar cell's efficiency could be far from this one.", "The onsets share the error of HSE06's gap. In our tests on 27 semiconductors to which it gave under 1 eV, HSE06 missed the measured gap by 0.2 eV on average."]}, "run_times": {"this_property": ["HSE06 single point with band energies, 2 runs (6 atoms, 121 k-points): 12 s (bands at 4 k-points) and 12 s (bands at 3 k-points) on 16 vCPUs (Intel Xeon).", "r²SCAN+rVV10 single point with independent-particle optics (6 atoms, 338 k-points, 169-point k-mesh for the optics, 49 bands, k·p interpolation between the k-points): 19 s on 4 vCPUs (Intel Xeon).", "r²SCAN+rVV10 single point with independent-particle optics (6 atoms, 338 k-points, 1 k-point for the optics, 9 empty bands): 13 s on 4 vCPUs (Intel Xeon).", "Together these used 8.5 vCPU-minutes."]}}